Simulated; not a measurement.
{"formula": "Cs2EuNb6Br18", "space_group": "R-3", "property": "effective masses", "method": {"name": "r²SCAN+rVV10 without spin–orbit coupling or phonons, as the bare bands' conductivity masses, averaged over each edge's carriers at 300 K", "program": "The DFT code and BoltzTraP2 26.3.1", "known_error": "Our tests don't cover masses that fail their checks, or that are from a gap under 0.1 eV."}, "notes": ["Values are capped at 50 mₑ. A heavier mass is only rough, and the interpolation's noise can make it far too light.", "r²SCAN+rVV10 puts europium's filled 4f states too high, so the holes here may be theirs where a real crystal's aren't.", "The remaining notes are on the crystal's structure and ground state.", "r²SCAN can make the volume of a compound of divalent Eu 5% too small.", "r²SCAN puts europium's filled 4f states too high, so the real gap may be much wider than r²SCAN's.", "r²SCAN+rVV10 can choose the wrong magnetic order, or give one to a crystal that really has none."], "caution": "Some of these results are doubtful; see the notes after them.", "values": {"electron_mass_mₑ": null, "hole_mass_mₑ": null}, "structure": {"cell": {"a": 9.905, "c": 27.345}, "sites": [["Cs", "6c", 0, 0, 0.2771], ["Eu", "3a", 0, 0, 0], ["Nb", "18f", 0.0336, 0.1867, 0.5438], ["Br", "18f", 0.0323, 0.2608, 0.9375], ["Br", "18f", 0.0409, 0.2293, 0.3917], ["Br", "18f", 0.0608, 0.2507, 0.1658]], "relaxed_in": "r²SCAN+rVV10", "starting_structure": "a calculated one from the Open Quantum Materials Database"}, "ground_state": {"method": "r²SCAN+rVV10", "program": "dft", "energy_above_hull_meV_per_atom": 0, "magnetic_order": "ferromagnetic", "kind_of_order_is_decided_in_this_method": false}, "notes_on_the_results": {"notes": ["Carrier masses, by BoltzTraP2 on the DFT code's bands in r²SCAN+rVV10 without spin–orbit coupling, whose gap is 0.06 eV. They are averaged over the carriers in all of a band edge's valleys at 300 K, with one relaxation time. Below, k is in the reciprocal axes of the conventional cell. The figures in these notes are only a guide, and aren't given as values.", "Electrons, whose edge lies at the zone-boundary point k = (0, 0, 1.5): 8.74 mₑ in the ab plane and 26.0 along c, with a harmonic mean of 11.2. Their density-of-states mass, that of one band with both spins which would hold as many carriers as all their valleys do, is 9.18 mₑ. At the edge's own wavevector, the next band of its spin lies 0.07 eV higher. Among the states within 0.1 eV of the edge, that vertical distance falls to zero. The other spin's edge lies about 0.02 eV higher.", "Holes, whose edge lies at the zone-boundary point k = (0, 0, 1.5): 870 mₑ in the ab plane and 860 along c, with a harmonic mean of 870. Their density-of-states mass, that of one band with both spins which would hold as many carriers as all their valleys do, is 12.2 mₑ. At the edge's own wavevector, the next band of its spin lies 0.12 eV lower. Among the states within 0.1 eV of the edge, that vertical distance falls to about 0.11 eV. The other spin's edge lies about 1.11 eV lower.", "With a gap under 0.1 eV the masses are unsure, since a slight error in the levels could close it, or change a light mass greatly.", "The remaining notes are on the crystal's structure and ground state.", "The magnetic order is undecided, since the lowest states are too close to rank with confidence. The spins lie 9.9 Å or more apart and hardly couple, so they would be paramagnetic at all but the lowest temperatures."]}, "run_times": {"this_property": ["r²SCAN+rVV10 single point with band energies, 5 runs (27 atoms, 128 k-points, spin-polarised): from 45 s (bands at 15 k-points) to 3.8 min (bands at 320 k-points) on 16 vCPUs (AMD EPYC), summing to 12 min.", "BoltzTraP2, band interpolation and Boltzmann transport (27 atoms, 23 bands, 141 irreducible k-points): 6 s on 4 vCPUs (Intel Xeon).", "Together these used 3.1 vCPU-hours."]}}